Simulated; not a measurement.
{"formula": "Mg2SeS", "space_group": "R-3m", "property": "point defect", "of": {"defect": "Li on Mg's site"}, "method": {"name": "HSE06 supercell at one k-point, with the atoms held where r²SCAN left them after a search in PBEsol, and corrected for its size", "program": "VASP 6.6.1, with our DFT code for the band gap and the permittivities, and pydefect 0.10.1 for the correction", "known_error": "Only two deep acceptors' levels were checked, which were 0.06 and 0.13 eV deeper than measured; it binds localised holes less deeply than our study in r²SCAN, by up to 2 eV in the widest gaps."}, "notes": ["Charges from +1 to −1 were calculated, in a supercell of 48 atoms whose images lie 10.0 Å apart. There, at one mean-value k-point, away from Γ, VASP relaxed nine defect structures with PBEsol, and then, with r²SCAN, the best at each charge that the defect held. A relaxation stops, often at its first step in the second functional, once it is predicted to gain under 4 meV more in the first or 8 meV in the second, and that gain is counted. One that runs out of steps may have up to 50 meV left. The size correction (after Kumagai and Oba) uses a static permittivity of 15.9 to 16.1 by axis.", "Only the nearest neighbours are listed, so longer bonds may be left out.", "The remaining notes are on the crystal's structure and ground state.", "The gap in r²SCAN is typically 20 to 30% too narrow, by our tests."], "caution": "Some of these results are doubtful; see the notes after them.", "values": {"host_band_gap_eV": 2.89, "stable_charges": [0, -1], "further_charges_may_be_stable": true, "transition_levels": [{"charges": "0/-1", "above_valence_band_eV": 0.04, "below_conduction_band_eV": 2.85, "kind": "shallow acceptor"}]}, "structure": {"cell": {"a": 3.775, "c": 18.497}, "sites": [["Mg", "6c", 0, 0, 0.2469], ["Se", "3a", 0, 0, 0], ["S", "3b", 0, 0, 0.5]], "relaxed_in": "r²SCAN", "starting_structure": "a calculated one from the Alexandria database"}, "ground_state": {"method": "r²SCAN", "program": "our DFT code", "energy_above_hull_meV_per_atom": 19, "magnetic_order": "none"}, "notes_on_the_results": {"notes": ["VASP then ran HSE06 on two of the defect's structures and on the perfect cell, with the atoms held. Those are the states that were stable in r²SCAN or might become so, and the hybrid hasn't tested any other charge. The valence-band top is the perfect cell's highest level, moved by r²SCAN's step from its k-point to the true top, and the gap of 2.9 eV is HSE06's by our DFT code.", "As the Fermi level rises through the gap, the defect's charge goes from 0 to −1. (0/−1) is shallow: no deeper state of its hole was found, and a hydrogen-like model with a calculated band mass of 0.82 free-electron masses binds it by roughly 0.043 eV. No positive state was found to be stable in the gap (but no starting structure put a second hole into the first one's distortion).", "Counting from the valence-band top, the study from r²SCAN's energies, in the same gap, has (0/−1) at 0.24 eV. That study's energy at a charge of 0 isn't plain r²SCAN's, whose self-interaction tends to spread a carrier. The trapped hole's energy is taken from its orbital, as calculated in the same structure without that carrier.", "At a charge of −1, it has 3 S at 2.69 Å and 3 Se at 2.73 Å, where Mg had 3 S at 2.64 Å and 3 Se at 2.70 Å.", "A shallow level's depth isn't the hybrid's own, since the model takes its mass and permittivity from the study in r²SCAN. HSE06 often makes so wide a gap too narrow, by a few tenths of an eV or, in the widest, by over 2 eV, so levels may lie further from one edge or both than is given, and one just inside the true gap may be missed."]}, "run_times": {"this_property": ["Our DFT code, r²SCAN single point (4 atoms, 108 k-points): 4 s on 4 vCPUs (Intel Xeon).", "Our DFT code, HSE06 single point (4 atoms, 108 k-points): 10 s on 16 vCPUs (Intel Xeon).", "Our DFT code, r²SCAN single point with band energies (4 atoms, 256 k-points, bands at 4 k-points): 6 s on 4 vCPUs (Intel Xeon).", "Our DFT code, r²SCAN DFPT Γ-point phonons, permittivity and Born charges with their ground state (4 atoms, 108 k-points, further k-points of its own for the field's response): 18 s on 4 vCPUs (AMD EPYC).", "pydefect, finite-size charge corrections, 15 runs: 2 to 4 s each on 4 vCPUs (AMD EPYC), summing to 42 s.", "Its runs, timed or not, include those on the perfect crystal, and the semilocal search for the defect's structures."]}}